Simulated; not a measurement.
{"formula": "Sr3Ca2Mg", "space_group": "Cmmm", "property": "optical response and colour of a metal", "method": {"name": "r²SCAN", "program": "dft", "known_error": "In our tests on 21 metals, its reflectance near 633 nm missed the measured one by 4 percentage points in the median, but by 19 to 28 in copper, TiN and AuAl₂, and in an earlier test by 38 in VN."}, "notes": ["The spectrum is that of independent particles, without local fields or spin–orbit coupling. The free electrons' damping isn't calculated, but taken as 0.1 eV. The transitions between bands are smeared by 0.1 eV, and their lifetimes, which would smooth peaks and dips, are left out.", "A reflectance is a flat surface's at normal incidence, and the colour is that of its mirror reflection in daylight. They and ε are means over polarisations. The film is free-standing and has that mean ε, and the sunlight is AM1.5G. The sphere is far smaller than the wavelength, and a value for a range is a mean over photon energy.", "The lowest plasmon is taken as the first energy at which ε₁ rises through zero with an ε₂ under 2, or under 5 if that zero is sharp. The strongest peak of energy loss can lie far higher. Over 8 eV ε₁ often grazes zero, so the plasmon can be many eV wide, and another zero could have counted. Its energy hasn't been tested against measurement."], "values": {"unscreened_plasma_energy_of_free_electrons_eV": 2.49, "least_unscreened_plasma_energy_over_polarisations_eV": 2.27, "polarisation_of_plasmon_and_onset": "along a", "lowest_plasmon_eV": 8.41, "interband_onset_eV": null, "reflectance_percent": {"450 nm": 52, "550 nm": 61, "633 nm": 69, "650 nm": 69}, "permittivity_at_633_nm": {"ε1": -6.7, "ε2": 4.5}, "interband_ε2": {"0.5 eV": 67, "0.75 eV": 38, "1 eV": 20, "1.25 eV": 11, "1.5 eV": 6.6, "2 eV": 4.2, "3 eV": 3.3, "5 eV": 1.7}, "plasmonic_quality_−ε1/ε2_at_633_nm": 1.5, "colour_CIELAB": {"L*": 83, "a*": 4, "b*": 9, "C*": 10}, "sunlight_absorbed_by_an_opaque_piece_percent": 29, "daylight_through_a_10_nm_film_percent": 63, "width_of_hyperbolic_range_eV": 0.0, "absorption_of_a_small_sphere_in_water_um2_per_um3": {"400 to 700 nm": 64, "700 to 1350 nm": 6.9}, "mean_interband_ε2_from_800_to_2500_nm": 26}, "structure": {"cell": {"a": 6.056, "b": 18.236, "c": 9.867}, "sites": [["Sr", "4k", 0, 0, 0.265], ["Sr", "8n", 0, 0.326, 0.2845], ["Ca", "2b", 0.5, 0, 0], ["Ca", "2c", 0.5, 0, 0.5], ["Ca", "4i", 0, 0.1672, 0], ["Mg", "4j", 0, 0.1535, 0.5]], "relaxed_in": "r²SCAN", "starting_structure": "a calculated one from the Alexandria database"}, "ground_state": {"method": "r²SCAN", "program": "dft", "energy_above_hull_meV_per_atom": 60, "magnetic_order": "none"}, "notes_on_the_results": {"notes": ["The free electrons' plasma energy is 2.49 eV (2.6 along a, 2.3 along b and 2.6 along c). The plasmon is given for light polarised along a, where the crystal conducts best. With the transitions between bands, the lowest plasmon lies at 8.41 eV, where that polarisation's ε₁ rises through zero and ε₂, with the free electrons' part, is 0.32. By axis, the lowest plasmons are: none under 8 eV along a, none under 8 eV along b and 4.98 eV along c.", "For light polarised along a, the ε₂ of the transitions between bands is already over 1 at 0.3 eV, the lowest energy that is looked at, so no onset is given. A clear window, in which it stays under 1 just above the plasmon, is looked for only where the plasmon lies under 5 eV.", "At 633 nm, by axis, ε is −7.4 + 4.9i along a, −7.8 + 3.7i along b and −4.8 + 4.9i along c. Depending on the polarisation, it reflects 70% along a, 77% along b and 59% along c, a contrast of 18 points.", "Between 0.5 and 5 eV, a small sphere of it in water absorbs with its most prominent peak at 3.36 eV, where its cross-section for each volume is 107 μm² per μm³ and ε is −3.0 + 2.7i for the polarisation that absorbs most. The sphere's plasmon needs ε₁ near −3.5 and a small ε₂.", "From 4.99 eV to 5.17 eV, ε₁ is negative for one polarisation and positive for another. But to count as hyperbolic it has to be larger in size than ε₂ in both, and no such range is 0.05 eV wide. Within that stretch it comes nearest at 5.08 eV, where ε is −0.62 + 1.7i along a, −0.65 + 1.6i along b and 0.12 + 1.9i along c."]}, "run_times": {"this_property": ["r²SCAN single point with independent-particle optics (12 atoms, 120 k-points, 60-point k-mesh for the optics, 253 bands, k·p interpolation between the k-points): 3.4 min on 4 vCPUs (AMD EPYC)."]}}